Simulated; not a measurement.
{"material": "Fm-3m LaTe(100) on P6₃/mmc Ti₃SiC₂(0001)", "family": "joints between two conductors", "design": {"substrate": "Ti3SiC2", "film": "LaTe", "fit": 1}, "method": "One abrupt interface between two stoichiometric slabs in vacuum, at 0 K, with the film strained to the substrate. Indices are on the axes of each space group's standard setting. Each crystal was relaxed beforehand in r²SCAN+rVV10 in VASP. The learned potential PET-MAD ranked its faces and endings, and with D3 chose the arrangement, and but for magnetic metals and some other magnets set the film's thinning and inner displacements and each slab's far face, which DFT holds as they are. r²SCAN+rVV10 in our DFT code (PAW, 480 eV, dipole correction) relaxed up to 6 Å on each side of the interface, and the same atoms of each slab alone, for up to three pairs of endings. The values are those of the pair with the highest work of separation less the cost of its two cuts, which is the potential's less what the bare slabs gain in DFT.", "check_against_measurements": {"summary": "The works were compared with published values for 30 pairs. The 6 pairs of solid elements, whose values rest on estimated surface energies, were 0.27 J/m² off (root mean square), but the 24 of a metal on a carbide, nitride or boride, mostly measured as liquid drops and then raised by 28% (the median by which the solid metals' calculated surface energies exceed their liquids' measured surface tensions), were 1.3 J/m² too high on average, and their differences hardly beat predicting none (1.15 against 1.26 J/m²). The work functions of 41 faces, nearly all of elements, were 0.31 eV off, and 0.11 eV too low on average. Works between other compounds, and the distance, are unchecked. About a fifth of the library was added after this comparison: most of its magnets, ordered alloys and semimetals, every crystal of over 24 atoms, and those with Pr, Nd or a noble gas.", "properties": {"work of separation": {"bar": "missed, with an error in a change of 1.18 J/m², against a bar of 0.45 and 1.44 for predicting no change", "least_change_taken_as_resolved": "1.45 J/m²"}, "contact potential": {"bar": "missed, with an error in a change of 0.41 eV, against a bar of 0.30 and 0.82 for predicting no change", "least_change_taken_as_resolved": "0.45 eV"}}}, "warnings": ["Nothing tests how far the two crystals would react in time, or whether this interface could be grown. Other faces, endings or oxygen contents can give very different values."], "caution": "Some of these results are doubtful; see the notes after them.", "substrate": {"formula": "Ti3SiC2", "space_group": "P6_3/mmc", "lattice_lengths_A": [3.066, 3.066, 17.651], "face": "(0001)", "cells_in_the_ending": 1, "outer_planes_before_relaxing": "Si, Ti at 2.0 Å", "on_the_relaxed_bare_face": "each element's outermost atom lies at a depth of 0.0 Å for Si, 2.3 Å for Ti and 3.4 Å for C", "bare_work_function_eV": 5.01}, "film": {"formula": "LaTe", "space_group": "Fm-3m", "lattice_lengths_A": [6.466, 6.466, 6.466], "face": "(100)", "cells_in_the_ending": 1, "outer_planes_before_relaxing": "LaTe, LaTe at 3.2 Å", "on_the_relaxed_bare_face": "each element's outermost atom lies at a depth of 0.0 Å for Te and 0.5 Å for La", "note": "The lattice lengths are the unstrained crystal's, and the bare levels the strained film's.", "bare_work_function_eV": 2.85}, "fit": "6 cells of LaTe(100) on 15 of Ti₃SiC₂(0001), with [01-1] along [11-20], in 122.1 Å² and 228 atoms; the film is strained by +0.6% and −3.2% in the plane and +0.5% along its normal", "values": {"work_of_separation_J_per_m2": 2.02, "shortest_distance_across_A": 2.97, "contact_potential_eV": -2.16}, "standard_errors": {}, "definitions": {"work_of_separation_J_per_m2": "The energy to part the interface into two relaxed slabs, with the film still strained.", "shortest_distance_across_A": "The shortest distance between an atom of the substrate and one of the film.", "contact_potential_eV": "The film's work function less the substrate's, on the bare faces that join."}, "search": ["the learned potential PET-MAD, with D3's dispersion, relaxed 32 placings of 2 pairs of endings, and has a work of separation of 2.04 J/m² for this one", "Ti₃SiC₂ ends, before relaxing and in one cell of its face, in Si, Ti at 2.0 Å", "LaTe ends, before relaxing and in one cell of its face, in LaTe, LaTe at 3.2 Å"], "other_endings": ["in the same DFT with Ti₃SiC₂ ending in Ti, C at 1.1 Å, Ti at 2.4 Å, which ranks 0.31 J/m² behind: contact potential −1.97 eV and work of separation 1.99 J/m², with a bare work function of 4.82 eV for Ti₃SiC₂ and Te–Ti nearest across (its joined cell's furthest atom, of Te, moved 0.50 Å)"], "bonding": "shortest distance across 2.97 Å (La–Si, the film's atom first); contacts within 1.17 times their covalent radii and 0.7 Å of both atoms' shortest: La–Si 21.3 per nm² at 2.97–3.55 Å", "structure": {"cell_A": [[-9.198, 0.0, 0.0], [4.599, -13.277, 0.0], [0.0, 0.0, 43.2]], "symbols": "Ti C Ti C Ti Si Ti C Ti C Ti Si Ti C Ti C Ti Si Ti C Ti C Ti Si Ti C Ti C Ti Si Ti C Ti C Ti Si Ti C Ti C Ti Si Ti C Ti C Ti Si Ti C Ti C Ti Si Ti C Ti C Ti Si Ti C Ti C Ti Si Ti C Ti C Ti Si Ti C Ti C Ti Si Ti C Ti C Ti Si Ti C Ti C Ti Si Ti C Ti C Ti Si Ti C Ti C Ti Si Ti C Ti C Ti Si Ti C Ti C Ti Si Ti C Ti C Ti Si Ti C Ti C Ti Si Ti C Ti C Ti Si Ti C Ti C Ti Si Ti C Ti C Ti Si Ti C Ti C Ti Si Ti C Ti C Ti Si Ti C Ti C Ti Si Ti C Ti C Ti Si Ti C Ti C Ti Si Ti C Ti C Ti Si La Te La Te La Te La Te La Te La Te La Te La Te La Te La Te La Te La Te La Te La Te La Te La Te La Te La Te La Te La Te La Te La Te La Te La Te", "substrate_atoms": 180, "positions_from_the_learned_potential_A": [[-1.54, -9.74, 7.16], [-3.07, -8.85, 8.21], [-3.07, -10.62, 9.52], [-1.53, -9.74, 10.8], [-3.07, -8.85, 11.9], [-3.07, -10.62, 13.92], [-3.07, -8.85, 15.94], [-1.53, -9.74, 17.05], [-3.07, -10.61, 18.33], [-3.08, -8.85, 19.62], [-1.53, -9.75, 20.72], [-2.75, -8.7, 22.82], [-3.07, -7.08, 7.16], [-4.6, -6.2, 8.21], [-4.6, -7.97, 9.52], [-3.07, -7.08, 10.8], [-4.6, -6.2, 11.9], [-4.6, -7.97, 13.92], [-4.6, -6.2, 15.94], [-3.07, -7.08, 17.05], [-4.61, -7.97, 18.37], [-4.61, -6.21, 19.64], [-3.08, -7.05, 20.71], [-4.35, -6.94, 23.05], [-4.6, -4.43, 7.16], [-6.13, -3.54, 8.21], [-6.13, -5.31, 9.52], [-4.6, -4.43, 10.8], [-6.13, -3.54, 11.9], [-6.13, -5.31, 13.92], [-6.13, -3.54, 15.94], [-4.6, -4.43, 17.05], [-6.13, -5.32, 18.35], [-6.13, -3.52, 19.66], [-4.58, -4.44, 20.7], [-6.14, -4.7, 22.9], [-6.13, -1.77, 7.16], [-7.67, -0.89, 8.21], [-7.67, -2.65, 9.52], [-6.13, -1.77, 10.8], [-7.67, -0.89, 11.9], [-7.67, -2.66, 13.92], [-7.67, -0.89, 15.94], [-6.13, -1.77, 17.05], [-7.65, -2.64, 18.36], [-7.67, -0.91, 19.7], [-6.14, -1.78, 20.87], [-8.03, -3.03, 22.86], [1.53, -9.74, 7.16], [-0.0, -8.85, 8.21], [-0.0, -10.62, 9.52], [1.53, -9.74, 10.8], [-0.0, -8.85, 11.9], [-0.0, -10.62, 13.92], [-0.0, -8.85, 15.94], [1.53, -9.74, 17.05], [0.0, -10.61, 18.34], [0.0, -8.85, 19.62], [1.52, -9.74, 20.79], [0.04, -10.96, 22.84], [-0.0, -7.08, 7.16], [-1.53, -6.2, 8.21], [-1.54, -7.97, 9.52], [0.0, -7.08, 10.8], [-1.53, -6.2, 11.9], [-1.53, -7.97, 13.92], [-1.53, -6.2, 15.94], [-0.0, -7.08, 17.05], [-1.54, -7.97, 18.34], [-1.53, -6.21, 19.59], [0.02, -7.06, 20.71], [-0.42, -8.66, 22.86], [-1.54, -4.43, 7.16], [-3.07, -3.54, 8.21], [-3.07, -5.31, 9.52], [-1.53, -4.43, 10.8], [-3.07, -3.54, 11.9], [-3.07, -5.31, 13.92], [-3.07, -3.54, 15.94], [-1.53, -4.43, 17.05], [-3.08, -5.31, 18.3], [-3.08, -3.52, 19.59], [-1.53, -4.44, 20.57], [-2.77, -5.03, 22.72], [-3.07, -1.77, 7.16], [-4.6, -0.89, 8.21], [-4.6, -2.65, 9.52], [-3.07, -1.77, 10.8], [-4.6, -0.89, 11.9], [-4.6, -2.66, 13.92], [-4.6, -0.89, 15.94], [-3.07, -1.77, 17.05], [-4.61, -2.65, 18.36], [-4.6, -0.91, 19.69], [-3.05, -1.77, 20.74], [-4.25, -3.02, 22.87], [-0.0, -12.39, 7.16], [-1.53, -11.51, 8.21], [-1.54, -13.28, 9.52], [0.0, -12.39, 10.8], [-1.53, -11.51, 11.9], [-6.13, -0.0, 13.92], [-1.53, -11.51, 15.94], [-0.0, -12.39, 17.05], [-6.13, -0.03, 18.35], [-1.53, -11.52, 19.61], [0.01, -12.39, 20.68], [-1.56, -12.87, 22.73], [-4.6, -9.74, 7.16], [3.07, -8.85, 8.21], [3.06, -10.62, 9.52], [-4.6, -9.74, 10.8], [3.07, -8.85, 11.9], [3.07, -10.62, 13.92], [3.07, -8.85, 15.94], [-4.6, -9.74, 17.05], [3.06, -10.59, 18.34], [3.06, -8.84, 19.67], [-4.59, -9.74, 20.77], [-6.02, -8.9, 23.05], [-6.13, -7.08, 7.16], [1.53, -6.2, 8.21], [1.53, -7.97, 9.52], [-6.13, -7.08, 10.8], [1.53, -6.2, 11.9], [1.53, -7.97, 13.92], [1.53, -6.2, 15.94], [-6.13, -7.08, 17.05], [1.54, -7.97, 18.37], [1.55, -6.21, 19.64], [-6.13, -7.08, 20.87], [1.38, -7.11, 23.02], [1.53, -4.43, 7.16], [-0.0, -3.54, 8.21], [-0.0, -5.31, 9.52], [1.53, -4.43, 10.8], [-0.0, -3.54, 11.9], [-0.0, -5.31, 13.92], [-0.0, -3.54, 15.94], [-7.67, -4.43, 17.05], [0.01, -5.31, 18.3], [0.01, -3.51, 19.58], [1.51, -4.43, 20.69], [-0.27, -5.08, 22.72], [-0.0, -1.77, 7.16], [-1.53, -0.89, 8.21], [-1.54, -2.65, 9.52], [0.0, -1.77, 10.8], [-1.53, -0.89, 11.9], [-1.53, -2.66, 13.92], [-1.53, -0.89, 15.94], [-0.0, -1.77, 17.05], [-1.53, -2.64, 18.32], [-1.54, -0.9, 19.56], [-0.03, -1.76, 20.76], [-1.64, -0.51, 22.71], [3.06, -12.39, 7.16], [1.53, -11.51, 8.21], [1.53, -13.28, 9.52], [3.07, -12.39, 10.8], [1.53, -11.51, 11.9], [-3.07, -0.0, 13.92], [1.53, -11.51, 15.94], [3.07, -12.39, 17.05], [-3.08, -0.01, 18.32], [1.52, -11.49, 19.58], [3.07, -12.4, 20.57], [2.4, -11.28, 22.82], [-3.07, -12.39, 7.16], [-4.6, -11.51, 8.21], [4.6, -13.28, 9.52], [-3.07, -12.39, 10.8], [-4.6, -11.51, 11.9], [0.0, 0.0, 13.92], [-4.6, -11.51, 15.94], [-3.07, -12.39, 17.05], [-9.19, -0.01, 18.33], [-4.59, -11.48, 19.6], [-3.06, -12.38, 20.68], [-3.41, -10.99, 22.85], [-6.09, -2.58, 35.61], [-3.79, -0.37, 36.04], [-3.79, -0.37, 32.68], [-6.09, -2.58, 32.52], [-6.09, -2.56, 29.34], [-3.78, -0.37, 29.39], [-3.89, -0.38, 24.63], [-6.14, -2.39, 26.18], [-1.49, -2.58, 35.61], [-8.39, -0.37, 36.04], [-8.39, -0.37, 32.68], [-1.49, -2.58, 32.52], [-1.49, -2.57, 29.27], [-8.39, -0.38, 29.39], [-8.41, -0.39, 24.6], [-1.52, -2.57, 26.07], [-6.09, -7.0, 35.61], [-3.79, -4.79, 36.04], [-3.79, -4.79, 32.68], [-6.09, -7.01, 32.52], [-6.09, -7.01, 29.43], [-3.79, -4.78, 29.3], [-3.96, -4.76, 25.44], [-6.1, -7.01, 26.35], [-1.49, -7.0, 35.61], [0.81, -4.79, 36.04], [0.81, -4.79, 32.68], [-1.49, -7.01, 32.52], [-1.48, -7.01, 29.33], [0.81, -4.78, 29.3], [0.93, -4.8, 25.42], [-1.48, -7.02, 26.17], [3.11, -11.43, 35.61], [-3.79, -9.22, 36.04], [-3.79, -9.22, 32.68], [3.11, -11.43, 32.52], [3.12, -11.45, 29.36], [-3.78, -9.22, 29.3], [-3.9, -9.26, 25.49], [3.17, -11.66, 26.24], [-1.49, -11.43, 35.61], [0.81, -9.22, 36.04], [0.81, -9.22, 32.68], [-1.49, -11.43, 32.52], [-1.49, -11.44, 29.32], [0.82, -9.23, 29.3], [1.02, -9.34, 25.39], [-1.49, -11.45, 26.18]], "relaxed_positions_A": [[-1.54, -9.74, 7.16], [-3.07, -8.85, 8.21], [-3.07, -10.62, 9.52], [-1.53, -9.74, 10.8], [-3.07, -8.85, 11.9], [-3.07, -10.62, 13.92], [-3.07, -8.85, 15.94], [-1.53, -9.74, 17.05], [-3.06, -10.61, 18.32], [-3.08, -8.85, 19.6], [-1.54, -9.74, 20.7], [-2.77, -8.72, 22.8], [-3.07, -7.08, 7.16], [-4.6, -6.2, 8.21], [-4.6, -7.97, 9.52], [-3.07, -7.08, 10.8], [-4.6, -6.2, 11.9], [-4.6, -7.97, 13.92], [-4.6, -6.2, 15.94], [-3.07, -7.08, 17.05], [-4.61, -7.97, 18.35], [-4.61, -6.21, 19.64], [-3.08, -7.06, 20.7], [-4.32, -6.94, 23.1], [-4.6, -4.43, 7.16], [-6.13, -3.54, 8.21], [-6.13, -5.31, 9.52], [-4.6, -4.43, 10.8], [-6.13, -3.54, 11.9], [-6.13, -5.31, 13.92], [-6.13, -3.54, 15.94], [-4.6, -4.43, 17.05], [-6.13, -5.32, 18.34], [-6.13, -3.53, 19.65], [-4.58, -4.42, 20.69], [-6.13, -4.68, 22.92], [-6.13, -1.77, 7.16], [-7.67, -0.89, 8.21], [-7.67, -2.65, 9.52], [-6.13, -1.77, 10.8], [-7.67, -0.89, 11.9], [-7.67, -2.66, 13.92], [-7.67, -0.89, 15.94], [-6.13, -1.77, 17.05], [-7.65, -2.65, 18.34], [-7.67, -0.91, 19.67], [-6.14, -1.76, 20.82], [-8.07, -3.04, 22.86], [1.53, -9.74, 7.16], [-0.0, -8.85, 8.21], [-0.0, -10.62, 9.52], [1.53, -9.74, 10.8], [0.0, -8.85, 11.9], [0.0, -10.62, 13.92], [0.0, -8.85, 15.94], [1.53, -9.74, 17.05], [-0.0, -10.61, 18.32], [0.0, -8.85, 19.61], [1.52, -9.76, 20.76], [0.03, -10.97, 22.83], [-0.0, -7.08, 7.16], [-1.53, -6.2, 8.21], [-1.54, -7.97, 9.52], [0.0, -7.08, 10.8], [-1.53, -6.2, 11.9], [-1.53, -7.97, 13.92], [-1.53, -6.2, 15.94], [0.0, -7.08, 17.05], [-1.53, -7.97, 18.33], [-1.53, -6.2, 19.61], [0.02, -7.06, 20.7], [-0.44, -8.66, 22.85], [-1.54, -4.43, 7.16], [-3.07, -3.54, 8.21], [-3.07, -5.31, 9.52], [-1.53, -4.43, 10.8], [-3.07, -3.54, 11.9], [-3.07, -5.31, 13.92], [-3.07, -3.54, 15.94], [-1.53, -4.43, 17.05], [-3.07, -5.31, 18.31], [-3.08, -3.52, 19.58], [-1.53, -4.42, 20.59], [-2.77, -5.04, 22.72], [-3.07, -1.77, 7.16], [-4.6, -0.89, 8.21], [-4.6, -2.65, 9.52], [-3.07, -1.77, 10.8], [-4.6, -0.89, 11.9], [-4.6, -2.66, 13.92], [-4.6, -0.89, 15.94], [-3.07, -1.77, 17.05], [-4.61, -2.65, 18.34], [-4.61, -0.91, 19.66], [-3.06, -1.77, 20.71], [-4.19, -3.02, 22.87], [-0.0, -12.39, 7.16], [-1.53, -11.51, 8.21], [-1.54, -13.28, 9.52], [0.0, -12.39, 10.8], [-1.53, -11.51, 11.9], [-6.13, 0.0, 13.92], [-1.53, -11.51, 15.94], [0.0, -12.39, 17.05], [-6.13, -0.01, 18.33], [-1.53, -11.52, 19.59], [0.01, -12.39, 20.66], [-1.54, -12.88, 22.72], [-4.6, -9.74, 7.16], [3.07, -8.85, 8.21], [3.06, -10.62, 9.52], [-4.6, -9.74, 10.8], [3.07, -8.85, 11.9], [3.07, -10.62, 13.92], [3.07, -8.85, 15.94], [-4.6, -9.74, 17.05], [3.07, -10.6, 18.32], [3.06, -8.85, 19.65], [-4.59, -9.74, 20.74], [-6.05, -8.9, 23.01], [-6.13, -7.08, 7.16], [1.53, -6.2, 8.21], [1.53, -7.97, 9.52], [-6.13, -7.08, 10.8], [1.53, -6.2, 11.9], [1.53, -7.97, 13.92], [1.53, -6.2, 15.94], [-6.13, -7.08, 17.05], [1.54, -7.97, 18.35], [1.54, -6.21, 19.64], [-6.13, -7.09, 20.84], [1.32, -7.06, 23.07], [1.53, -4.43, 7.16], [-0.0, -3.54, 8.21], [-0.0, -5.31, 9.52], [1.53, -4.43, 10.8], [0.0, -3.54, 11.9], [0.0, -5.31, 13.92], [0.0, -3.54, 15.94], [-7.67, -4.43, 17.05], [0.01, -5.31, 18.3], [0.01, -3.52, 19.58], [1.51, -4.42, 20.69], [-0.28, -5.09, 22.73], [-0.0, -1.77, 7.16], [-1.53, -0.89, 8.21], [-1.54, -2.65, 9.52], [0.0, -1.77, 10.8], [-1.53, -0.89, 11.9], [-1.53, -2.66, 13.92], [-1.53, -0.89, 15.94], [0.0, -1.77, 17.05], [-1.53, -2.64, 18.31], [-1.54, -0.89, 19.56], [-0.02, -1.76, 20.73], [-1.63, -0.59, 22.71], [3.06, -12.39, 7.16], [1.53, -11.51, 8.21], [1.53, -13.28, 9.52], [3.07, -12.39, 10.8], [1.53, -11.51, 11.9], [-3.07, 0.0, 13.92], [1.53, -11.51, 15.94], [3.07, -12.39, 17.05], [-3.07, -0.01, 18.31], [1.54, -11.5, 19.58], [3.08, -12.4, 20.6], [2.39, -11.32, 22.82], [-3.07, -12.39, 7.16], [-4.6, -11.51, 8.21], [4.6, -13.28, 9.52], [-3.07, -12.39, 10.8], [-4.6, -11.51, 11.9], [0.0, 0.0, 13.92], [-4.6, -11.51, 15.94], [-3.07, -12.39, 17.05], [-9.19, -0.01, 18.31], [-4.59, -11.48, 19.59], [-3.07, -12.38, 20.66], [-3.44, -11.03, 22.85], [-6.08, -2.58, 35.64], [-3.78, -0.36, 36.07], [-3.79, -0.37, 32.71], [-6.08, -2.58, 32.55], [-6.09, -2.56, 29.37], [-3.78, -0.37, 29.39], [-3.87, -0.4, 24.72], [-6.13, -2.38, 26.23], [-1.48, -2.58, 35.64], [-8.38, -0.36, 36.07], [-8.39, -0.37, 32.71], [-1.49, -2.58, 32.55], [-1.49, -2.56, 29.29], [-8.39, -0.37, 29.39], [-8.41, -0.4, 24.66], [-1.51, -2.57, 26.1], [-6.08, -7.0, 35.64], [-3.78, -4.79, 36.07], [-3.79, -4.79, 32.71], [-6.08, -7.0, 32.55], [-6.09, -7.0, 29.45], [-3.79, -4.78, 29.28], [-3.95, -4.77, 25.47], [-6.1, -7.03, 26.36], [-1.48, -7.0, 35.64], [0.82, -4.79, 36.07], [0.81, -4.79, 32.71], [-1.49, -7.0, 32.55], [-1.49, -7.01, 29.34], [0.81, -4.78, 29.29], [0.93, -4.8, 25.45], [-1.48, -7.02, 26.18], [3.12, -11.43, 35.64], [-3.78, -9.22, 36.07], [-3.79, -9.22, 32.71], [3.11, -11.43, 32.55], [3.11, -11.45, 29.4], [-3.79, -9.22, 29.29], [-3.88, -9.27, 25.5], [3.16, -11.67, 26.25], [-1.48, -11.43, 35.64], [0.82, -9.22, 36.07], [0.81, -9.22, 32.71], [-1.49, -11.43, 32.55], [-1.48, -11.44, 29.36], [0.82, -9.22, 29.29], [1.0, -9.32, 25.4], [-1.47, -11.47, 26.21]], "largest_force_eV_per_A": 0.023}, "notes_on_the_results": {"warnings": ["The joined cell has rearranged, moving an atom of Si in Ti₃SiC₂ by 2.5 Å and an atom of La in LaTe by 1.5 Å, and another search could end elsewhere.", "The crystals have begun to react or mix, and the values include that. These atoms have lost at least half of their shortest bonds to their own crystal, and are bonded to the other: 1 Si of Ti₃SiC₂ (from Si to La).", "Alone, the slab of Ti₃SiC₂ has rearranged, moving an atom of Si by 2.1 Å. Its bare levels are that slab's, and the work is measured against it."]}, "run_times": ["structure search with the learned potential PET-MAD and D3 (228 atoms): 680 s on 16 vCPUs (AMD EPYC).", "r²SCAN+rVV10 relaxation of a slab in our DFT code, 5 runs (48 to 228 atoms): 43 to 2,033 s each on 16 vCPUs (Intel Xeon).", "r²SCAN+rVV10 single point of a slab in our DFT code, 2 runs (228 atoms): 542 to 779 s each on 60 vCPUs (AMD EPYC, Intel Xeon).", "r²SCAN+rVV10 single point of a slab in our DFT code, 3 runs (48 to 180 atoms): 81 to 482 s each on 16 vCPUs (AMD EPYC, Intel Xeon)."]}